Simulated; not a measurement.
{"guest": "Ge", "face": "tetragonal MoSi₂(112)", "about": "Ge in place of Si, from the face inwards. That bears on whether it gathers at the face of a growing film of MoSi2, or is buried in it. The face was cut from the crystal with a = 3.22, c = 7.87 Å, with Si outermost. Its outer atoms shift off their symmetric places, in patterns that lie within 0.02 eV a cell of one another.", "method": "Plane-wave PAW DFT in VASP 6.6.1, with its usual datasets at 450 eV. rev-vdW-DF2 made the structures, from the proposals of the learned potential PET-MAD. RPBE, BEEF-vdW and r²SCAN+rVV10 are single points on those, with all lengths scaled to each one's own lattice. The face is an ideal one, in a small cell with no other defect, and energies are electronic unless they say otherwise. The slab is Mo20Si48, 10.3 Å thick with its lowest 20 atoms held, in a cell of 0.83 nm² by 24 Å. Its k-mesh is 3×2 shifted for structures and 4×4 shifted for energies, which are extrapolated from a Gaussian smearing of 0.2 eV, and have a dipole correction. The slab's runs have no spin, and each state was tested for a magnet from one start in rev-vdW-DF2. As the clean slab relaxed, an atom moved by 0.34 Å from the ideal cut. Against rev-vdW-DF2's, lengths are +0.5% in RPBE, +0.0% in BEEF-vdW, -0.5% in r²SCAN+rVV10. The guest is counted from solid Ge, and the atom that it replaces from solid Si, which needn't be in equilibrium with this compound.", "search": "One Si atom was replaced in each of 4 of its planes. At each site, PET-MAD relaxed 32 starts up to 1.5 Å off the site, and DFT the lowest one or two that stayed within 2.4 Å of it and left the other atoms on theirs. Any structure in which whole planes of the film had slid was set aside, even if lower, since these values are for the unfaulted film. The guest may be lower between the atoms, on top of the face, or where a neighbour has filled the site, none of which is sought here, and nor is any barrier.", "known_errors": ["Our check against measurements, mostly quoted ones, had only lone atoms in pure metals, with no halogen and only two on a lattice site. It added the interstitials' zero-point energies. For the deepest H's energy against the enthalpy of solution in the bulk, in 14 cases (H), rev-vdW-DF2 was off by a mean 0.11 eV (24% of their mean size), and by 21% in the changes between them, which met our mark. The first figure is 42% in RPBE, 52% in BEEF-vdW and 23% in r²SCAN+rVV10. For the face's state against the deepest, beside the enthalpy of segregation, in 15 cases (C, S, Si and H), rev-vdW-DF2 was off by a mean 0.29 eV (23% of their mean size), and by 56% in the changes between them, which missed our mark. The first figure is 25% in RPBE, 25% in BEEF-vdW and 30% in r²SCAN+rVV10. Those on a lattice site were off by 0.70 eV (50%) and 0.75 eV (79%), against measurements that we had marked beforehand as weak.", "In random samples, the differences between a case's states and tops moved by a mean 0.01 eV (1% of their mean size) and at most 0.10 eV, in 174 cases, with two more k-points each way in rev-vdW-DF2. Lone atoms' formation energies then moved by a mean 0.01 eV (1% of their mean size) and at most 0.14 eV, in 171 cases. The Bader charges' grid wasn't tested.", "Our DFT code, a second code with its own datasets, differed on the energies between states and tops by a mean 0.02 eV (1% of their mean size) and at most 0.14 eV, in 122 cases, and in r²SCAN+rVV10 by a mean 0.02 eV (1% of their mean size) and at most 0.15 eV, in 122 cases. It didn't repeat the formation energies.", "On lattice sites, a larger slab moved those differences in rev-vdW-DF2 by a mean 0.11 eV (13% of their mean size) and at most 0.53 eV, in 18 cases, and the formation energies by a mean 0.09 eV (5% of their mean size) and at most 0.59 eV, in 20 cases.", "Between the atoms, a larger slab moved those differences in rev-vdW-DF2 by a mean 0.08 eV (4% of their mean size) and at most 0.37 eV, in 9 cases, and the formation energies by a mean 0.05 eV (4% of their mean size) and at most 0.20 eV, in 9 cases.", "With three times the starts, on the same potential, 1 of 119 states and 1 of 15 tops were new or over 0.05 eV lower."], "sites": [{"site_under_the_outermost_atoms_Å": 0.0, "the_guest_lies": "in the site", "formation_energy_eV": {"rev-vdW-DF2": -0.18, "RPBE": -0.16, "BEEF-vdW": -0.21, "r²SCAN+rVV10": -0.1, "range": "0.11 eV, 68% of their mean size", "signs": "agree"}, "energy_over_that_at_4.4_Å_eV": {"rev-vdW-DF2": -0.76, "RPBE": -0.82, "BEEF-vdW": -0.9, "r²SCAN+rVV10": -0.7, "range": "0.20 eV, 25% of their mean size", "signs": "agree"}, "in_rev-vdW-DF2": {"move_off_the_site_Å": 0.33, "height_over_the_clean_face's_outermost_atoms_Å": 0.31, "nearest_neighbours_Å": {"Si": [2.65, 2.72, 2.75, 3.06, 3.16], "Mo": [2.66, 2.77]}, "bader_charge_e": 0.04, "largest_move_of_a_film_atom_Å": 0.08, "it_and_its_neighbours_Å": "Ge 0.00 0.00 0.31; Si -2.21 1.24 -0.49; Mo 0.07 -2.21 -1.16; Si 0.07 0.09 -2.41; Si 2.32 1.24 -0.49; Mo 0.08 2.35 -1.15; Si -2.19 -1.02 -1.56; Si 2.33 -1.02 -1.58"}}, {"site_under_the_outermost_atoms_Å": 0.5, "the_guest_lies": "in the site", "formation_energy_eV": {"rev-vdW-DF2": 0.03, "RPBE": 0.08, "BEEF-vdW": 0.05, "r²SCAN+rVV10": 0.08, "range": "0.05 eV, of values near zero", "signs": "too near zero to tell"}, "energy_over_that_at_4.4_Å_eV": {"rev-vdW-DF2": -0.55, "RPBE": -0.58, "BEEF-vdW": -0.64, "r²SCAN+rVV10": -0.52, "range": "0.12 eV, 21% of their mean size", "signs": "agree"}, "in_rev-vdW-DF2": {"move_off_the_site_Å": 0.19, "height_over_the_clean_face's_outermost_atoms_Å": -0.29, "nearest_neighbours_Å": {"Si": [2.59, 2.64, 2.68, 2.81], "Mo": [2.68, 2.73, 2.77]}, "bader_charge_e": -0.2, "largest_move_of_a_film_atom_Å": 0.28, "it_and_its_neighbours_Å": "Ge 0.00 0.00 -0.29; Si 0.02 -2.24 -1.58; Si 0.01 2.30 -1.58; Si 2.37 -1.20 0.00; Mo -2.27 1.14 -1.15; Mo 2.32 1.14 -1.15; Mo 0.02 0.04 -3.05; Si -2.51 -1.22 -0.01"}}, {"site_under_the_outermost_atoms_Å": 2.5, "the_guest_lies": "in the site", "formation_energy_eV": {"rev-vdW-DF2": 0.7, "RPBE": 0.79, "BEEF-vdW": 0.82, "r²SCAN+rVV10": 0.75, "range": "0.12 eV, 16% of their mean size", "signs": "agree"}, "energy_over_that_at_4.4_Å_eV": {"rev-vdW-DF2": 0.12, "RPBE": 0.13, "BEEF-vdW": 0.13, "r²SCAN+rVV10": 0.15, "range": "0.03 eV, 23% of their mean size", "signs": "agree"}, "in_rev-vdW-DF2": {"move_off_the_site_Å": 0.03, "height_over_the_clean_face's_outermost_atoms_Å": -2.45, "nearest_neighbours_Å": {"Si": [2.54, 2.6, 2.63, 2.69, 2.71], "Mo": [2.6, 2.63, 2.65, 2.65, 2.67]}, "bader_charge_e": -0.16, "largest_move_of_a_film_atom_Å": 0.08, "it_and_its_neighbours_Å": "Ge 0.00 0.00 -2.45; Si -0.20 -0.08 0.08; Si 0.00 -2.28 -3.71; Mo -0.01 0.03 -5.06; Si 0.00 2.31 -3.71; Mo -0.01 2.28 -1.13; Mo 2.28 1.18 -3.08; Mo -2.30 1.18 -3.07; Mo -0.01 -2.31 -1.12; Si 2.27 -1.12 -1.54; Si -2.31 -1.12 -1.56"}}, {"site_under_the_outermost_atoms_Å": 4.4, "the_guest_lies": "in the site", "formation_energy_eV": {"rev-vdW-DF2": 0.58, "RPBE": 0.66, "BEEF-vdW": 0.69, "r²SCAN+rVV10": 0.61, "range": "0.11 eV, 17% of their mean size", "signs": "agree"}, "in_rev-vdW-DF2": {"move_off_the_site_Å": 0.03, "height_over_the_clean_face's_outermost_atoms_Å": -4.33, "nearest_neighbours_Å": {"Mo": [2.62, 2.63, 2.65, 2.66, 2.68], "Si": [2.65, 2.65, 2.65, 2.68, 2.83, 3.14, 3.14]}, "bader_charge_e": -0.15, "largest_move_of_a_film_atom_Å": 0.08, "it_and_its_neighbours_Å": "Ge 0.00 0.00 -4.33; Mo 0.00 2.29 -3.05; Mo 0.00 -2.30 -3.05; Si 0.00 2.28 -5.69; Si 2.30 -1.16 -3.69; Mo 2.29 1.14 -5.04; Si -2.30 -1.16 -3.69; Mo -2.29 1.14 -5.04; Si 0.00 -2.30 -5.70; Mo 0.00 0.01 -7.01; Si -0.01 0.01 -1.50; Si -2.27 1.12 -2.47; Si 2.27 1.12 -2.47"}}], "run_times": ["rev-vdW-DF2 single points on a crystal at several volumes in VASP, 3 runs (2 to 3 atoms): 395 to 756 s each on 16 vCPUs (AMD EPYC).", "RPBE single points on a crystal at several volumes in VASP, 3 runs (2 to 3 atoms): 23 to 72 s each on 16 vCPUs (AMD EPYC).", "BEEF-vdW single points on a crystal at several volumes in VASP, 3 runs (2 to 3 atoms): 395 to 454 s each on 16 vCPUs (AMD EPYC).", "r²SCAN+rVV10 single points on a crystal at several volumes in VASP, 3 runs (2 to 3 atoms): 207 to 568 s each on 16 vCPUs (AMD EPYC).", "a search with the learned potential PET-MAD, 5 runs (68 atoms): 62 to 124 s each on 16 vCPUs (AMD EPYC).", "rev-vdW-DF2 relaxation of a slab in VASP, with the learned potential PET-MAD choosing the steps, 8 runs (68 atoms): 461 to 966 s each on 16 vCPUs (AMD EPYC, Intel Xeon).", "rev-vdW-DF2 single point on a slab in VASP, with Bader's charges by critic2, 5 runs (68 atoms): 476 to 748 s each on 16 vCPUs (AMD EPYC, Intel Xeon).", "RPBE, BEEF-vdW and r²SCAN+rVV10 single points on a slab in VASP, 5 runs (68 atoms): 2,191 to 3,435 s each on 16 vCPUs (AMD EPYC, Intel Xeon).", "rev-vdW-DF2 test for spin in VASP, 5 runs (68 atoms): 652 to 1,069 s each on 16 vCPUs (AMD EPYC)."]}